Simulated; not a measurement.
{"formula": "GaAs", "crystal": "GaAs", "space_group": "F-43m", "property": "how much a point defect lowers the lattice thermal conductivity", "of": {"defect": "Mg on Ga's site", "site": "4a (0, 0, 0)", "charge": -1, "unpaired_electrons": 0, "guest's_distance_from_that_site_in_r²SCAN_Å": 0.0, "masses_amu": {"Mg": 24.3, "Ga": 69.7}, "1e20_per_cm3_as_percent_of_the_atoms": 0.23}, "series": ["Defects on Ga's site in GaAs, at a charge of −1, as scatterers of heat", "Mg on Ga's site in GaAs, at each charge, as a scatterer of heat", "Mg on Ga's site in different crystals, at a charge of −1, as a scatterer of heat"], "method": {"programs": "VASP 6.6.1 for the forces, phono3py 4.13 for three-phonon scattering and the Boltzmann equation, FourPhonon 1.3 for four-phonon scattering, and our own scripts for the sum over the three lowest branches, isotope scattering (by Tamura's formula), relaxations, force constants and T-matrix", "steps": ["The defect's spin and starting structure were taken from a separate search of ours in VASP, among several structures. By that search's energies in r²SCAN, set against HSE06's band edges, this is its stable charge for Fermi levels from 0.03 to 1.36 eV above the valence-band top, in a gap of 1.36 eV.", "It was relaxed in r²SCAN in supercells of 64 and 216 sites, and from r²SCAN's structure in HSE06 and in PBEsol in 64, each at that method's own lattice constants, in a uniform background charge. Since one k-point can distort a defect in the small supercell, r²SCAN relaxed it there with 4 symmetric ones, and the force that one alone then leaves was taken out of the other two methods' relaxations. Its distances and stretching constants are given for the large supercell in r²SCAN, and for the small one in the other two.", "In each of those, force constants were calculated for the guest and its first neighbours, and for any far-moved or spin-bearing atoms and their neighbours, by moves of ±0.02 Å, with symmetry used for equivalent atoms. In r²SCAN's small supercell that was done for the nearest 17 atoms, out to about the second neighbours, and every method takes the outer ones' part from there. HSE06 and PBEsol take the change from the small supercell to the large one from r²SCAN. Further out, to about 11 Å, the change in the force constants comes from the defect's strain and the pure crystal's third-order constants.", "Each phonon's rate of scattering is the T-matrix's, which holds to all orders for one defect in an endless crystal (after Mingo and others, 2010). It's averaged over the defect's orientations, multiplied by the concentration, and added to the phonon's other rates. A rate that is given for a frequency is a weighted mean over the phonons within about 12% of it, each scaled to it as the fourth power (or within about 20% and as the square, for the pure crystal's). So near a sharp resonance it can be far from the rate at that very frequency. Mass and bonds interfere, so their separate parts don't add up to the whole. A resonance here is a frequency at which one scattering channel's phase shift rises through an odd multiple of π/2, where that channel scatters as strongly as it can. It may be sharp or very broad, and is counted only if the shift goes on by at least 0.1π before it falls back. The shifts are found with the crystal's spectrum smoothed over about 0.2% of its highest frequency, so a resonance that needs a sharper feature of that spectrum, such as a flat band's edge, isn't counted. In 200 tests on coarser grids of frequencies and wavevectors, 96% gave the same result within 3%. In the others the lowest resonance moved by up to 60%, or was found on only one grid.", "The pure crystal was relaxed in each method, at 0 K and with no thermal expansion. HSE06's was relaxed in r²SCAN with the hybrid's change in the forces and stress added, as found in a supercell of 64 atoms.", "Its harmonic force constants come from moving each atom by ±0.02 Å, in r²SCAN in a supercell of 216 atoms. HSE06's and PBEsol's are those, plus the method's own difference from r²SCAN in 64 atoms. Each supercell has one k-point, away from Γ, and a cutoff of 420 eV. The host's Ga has its d shell in the PAW core. The dipoles' long-range part has VASP's Born charges in PBEsol, and the electronic permittivity in r²SCAN from our DFT code. It's multiplied by 1.01 in HSE06 and 0.88 in PBEsol, as fitted to their distant force constants.", "Its third- and fourth-order constants were fitted to the forces in small, randomly shaken supercells, in r²SCAN and in PBEsol. HSE06 has no fit of its own. It takes r²SCAN's, with the third order multiplied by 1.03, the ratio of the two methods' cubic forces in one shaken supercell.", "The conductivity is the lattice's alone, with three-phonon, four-phonon and natural isotope scattering, and is a mean over directions unless one is named. Relaxation times were summed over a mesh of 29,791 wavevectors, except in the three lowest branches, which our own script summed over 6,000 distinct ones that crowd towards Γ. There the three- and four-phonon rates are interpolated, with the three-phonon ones near Γ calculated on meshes two and four times as fine. For longer waves than were calculated, both are taken to fall as the square of the frequency. What the full solution of the Boltzmann equation adds to the relaxation times' result was taken from a mesh of 9,261 wavevectors, and the tunnelling between branches was added."], "known_error": "This method missed our pass mark against measurements at 300 K. For 11 impurities that give few free carriers, r²SCAN's added thermal resistivity is typically off by a factor of 1.6, either way, where the mark was 1.5. The worst three are off by 2.5 to 3, and the conductivity itself typically by 22%. Of 21 pairs of their samples that differ clearly, 15 are in the right order. A twelfth impurity gave no result. It's much worse for dopants that give free carriers. For five in Si, 3C-SiC and GaN, the measured added resistivity is typically four times r²SCAN's, and can be far more, probably because the carriers' own scattering is left out. So these values aren't those of a crystal with that many free carriers. The change in the force constants is cut off beyond the nearest atoms, in every method alike. Against r²SCAN's own forces for a frozen sound wave, on ten dopants, that put the bonds' part of the scattering off by about 10% in the middle of the acoustic band, and by a typical factor of 1.5 (2.7 at worst) at the lowest frequencies tested, either way. Against published calculations of 12 defects, r²SCAN's added resistivity is within 40% for nine. For three shallow dopants it's about two to four times smaller than theirs, which we haven't explained."}, "results": {"r²SCAN": {"mean_conductivity_at_300_K_without_free_carriers_W_per_m_K": {"pure": 43.2, "1e17 per cm³": 43.1, "1e18 per cm³": 43.0, "1e19 per cm³": 41.4, "1e20 per cm³": 32.2, "1e21 per cm³": 15.6}, "defects_per_cm3_that_lower_it_by": {"a tenth": 2.8e+19, "half": 4.2e+20}, "with_1e20_defects_per_cm3": {"fall_at_300_K_percent": 25, "added_thermal_resistivity_at_300_K_m_K_per_kW": 7.9, "conductivity_at_300_K_with_part_of_the_scattering_W_per_m_K": {"the change of mass alone": 37.6, "the change of the bonds alone": 31.7}, "other_conductivities_W_per_m_K": {"at 200 K": {"pure": 70.5, "with_defects": 46.7}, "at 400 K": {"pure": 30.7, "with_defects": 24.6}, "at 600 K": {"pure": 19.0, "with_defects": 16.4}, "with boundaries that limit free paths to 20 nm, at 300 K": {"pure": 7.19, "with_defects": 6.31}, "with boundaries that limit free paths to 100 nm, at 300 K": {"pure": 16.6, "with_defects": 13.1}, "with boundaries that limit free paths to 1000 nm, at 300 K": {"pure": 31.2, "with_defects": 22.7}}, "below_which_half_of_the_heat_is_carried_by_relaxation_times_at_300_K": {"frequency_THz": {"pure": 1.8}, "free_path_nm": {"pure": 190}}, "mean_scattering_rates_of_phonons_at_300_K_per_ns": {"0.5 THz": {"by_the_defects": 0.023, "by_their_mass_alone": 0.0046, "by_their_bonds_alone": 0.019, "in_the_pure_crystal": 2.2}, "1 THz": {"by_the_defects": 0.44, "by_their_mass_alone": 0.082, "by_their_bonds_alone": 0.4, "in_the_pure_crystal": 4.8}, "1.5 THz": {"by_the_defects": 3.8, "by_their_mass_alone": 0.53, "by_their_bonds_alone": 4.7, "in_the_pure_crystal": 9.0}, "2 THz": {"by_the_defects": 23, "by_their_mass_alone": 3.2, "by_their_bonds_alone": 49, "in_the_pure_crystal": 30}, "3 THz": {"by_the_defects": 19, "by_their_mass_alone": 24, "by_their_bonds_alone": 27, "in_the_pure_crystal": 49}, "4 THz": {"by_the_defects": 5.7, "by_their_mass_alone": 5.2, "by_their_bonds_alone": 1.8, "in_the_pure_crystal": 85}}}, "lowest_resonance": "none up to 4.7 THz, below which over 90% of the pure crystal's heat is carried", "the_guest's_neighbours": [{"to": "4 As", "distance_Å": 2.54, "stretching_constant_eV_per_Å2": 5.2}], "Ga's_neighbours_in_the_pure_crystal": [{"to": "4 As", "distance_Å": 2.46, "stretching_constant_eV_per_Å2": 5.9}], "principal_stiffnesses_against_moving_that_atom_alone_eV_per_Å2": {"Mg": [7.6, 7.6, 7.6], "Ga in the pure crystal": [9.6, 9.6, 9.6]}}, "HSE06": {"mean_conductivity_at_300_K_without_free_carriers_W_per_m_K": {"pure": 46.9, "1e17 per cm³": 46.9, "1e18 per cm³": 46.7, "1e19 per cm³": 44.9, "1e20 per cm³": 34.5, "1e21 per cm³": 16.5}, "defects_per_cm3_that_lower_it_by": {"a tenth": 2.6e+19, "half": 3.9e+20}, "with_1e20_defects_per_cm3": {"fall_at_300_K_percent": 26, "added_thermal_resistivity_at_300_K_m_K_per_kW": 7.7, "conductivity_at_300_K_with_part_of_the_scattering_W_per_m_K": {"the change of mass alone": 40.8, "the change of the bonds alone": 33.6}, "other_conductivities_W_per_m_K": {"at 200 K": {"pure": 76.5, "with_defects": 49.8}, "at 400 K": {"pure": 33.4, "with_defects": 26.4}, "at 600 K": {"pure": 20.8, "with_defects": 17.8}, "with boundaries that limit free paths to 20 nm, at 300 K": {"pure": 7.42, "with_defects": 6.48}, "with boundaries that limit free paths to 100 nm, at 300 K": {"pure": 17.3, "with_defects": 13.5}, "with boundaries that limit free paths to 1000 nm, at 300 K": {"pure": 33.3, "with_defects": 23.9}}, "below_which_half_of_the_heat_is_carried_by_relaxation_times_at_300_K": {"frequency_THz": {"pure": 1.8}, "free_path_nm": {"pure": 220}}, "mean_scattering_rates_of_phonons_at_300_K_per_ns": {"0.5 THz": {"by_the_defects": 0.024, "by_their_mass_alone": 0.0043, "by_their_bonds_alone": 0.02, "in_the_pure_crystal": 1.9}, "1 THz": {"by_the_defects": 0.43, "by_their_mass_alone": 0.077, "by_their_bonds_alone": 0.4, "in_the_pure_crystal": 4.4}, "1.5 THz": {"by_the_defects": 3.6, "by_their_mass_alone": 0.49, "by_their_bonds_alone": 4.5, "in_the_pure_crystal": 7.9}, "2 THz": {"by_the_defects": 24, "by_their_mass_alone": 2.9, "by_their_bonds_alone": 56, "in_the_pure_crystal": 27}, "3 THz": {"by_the_defects": 20, "by_their_mass_alone": 24, "by_their_bonds_alone": 29, "in_the_pure_crystal": 50}, "4 THz": {"by_the_defects": 5.2, "by_their_mass_alone": 5.8, "by_their_bonds_alone": 2.0, "in_the_pure_crystal": 70}}}, "lowest_resonance": "none up to 4.8 THz, below which over 90% of the pure crystal's heat is carried", "the_guest's_neighbours": [{"to": "4 As", "distance_Å": 2.53, "stretching_constant_eV_per_Å2": 5.4}], "Ga's_neighbours_in_the_pure_crystal": [{"to": "4 As", "distance_Å": 2.45, "stretching_constant_eV_per_Å2": 6.1}], "principal_stiffnesses_against_moving_that_atom_alone_eV_per_Å2": {"Mg": [7.6, 7.6, 7.6], "Ga in the pure crystal": [10.0, 10.0, 10.0]}}, "PBEsol": {"mean_conductivity_at_300_K_without_free_carriers_W_per_m_K": {"pure": 36.9, "1e17 per cm³": 36.9, "1e18 per cm³": 36.7, "1e19 per cm³": 35.2, "1e20 per cm³": 27.0, "1e21 per cm³": 13.8}, "defects_per_cm3_that_lower_it_by": {"a tenth": 2.4e+19, "half": 4.3e+20}, "with_1e20_defects_per_cm3": {"fall_at_300_K_percent": 27, "added_thermal_resistivity_at_300_K_m_K_per_kW": 9.9, "conductivity_at_300_K_with_part_of_the_scattering_W_per_m_K": {"the change of mass alone": 33.2, "the change of the bonds alone": 26.3}, "other_conductivities_W_per_m_K": {"at 200 K": {"pure": 61.0, "with_defects": 39.5}, "at 400 K": {"pure": 26.2, "with_defects": 20.6}, "at 600 K": {"pure": 16.1, "with_defects": 13.7}, "with boundaries that limit free paths to 20 nm, at 300 K": {"pure": 6.14, "with_defects": 5.37}, "with boundaries that limit free paths to 100 nm, at 300 K": {"pure": 13.6, "with_defects": 10.6}, "with boundaries that limit free paths to 1000 nm, at 300 K": {"pure": 25.8, "with_defects": 18.3}}, "below_which_half_of_the_heat_is_carried_by_relaxation_times_at_300_K": {"frequency_THz": {"pure": 1.6}, "free_path_nm": {"pure": 250}}, "mean_scattering_rates_of_phonons_at_300_K_per_ns": {"0.5 THz": {"by_the_defects": 0.036, "by_their_mass_alone": 0.0057, "by_their_bonds_alone": 0.031, "in_the_pure_crystal": 1.9}, "1 THz": {"by_the_defects": 0.74, "by_their_mass_alone": 0.11, "by_their_bonds_alone": 0.74, "in_the_pure_crystal": 5.0}, "1.5 THz": {"by_the_defects": 9.5, "by_their_mass_alone": 0.79, "by_their_bonds_alone": 19, "in_the_pure_crystal": 11}, "2 THz": {"by_the_defects": 38, "by_their_mass_alone": 4.8, "by_their_bonds_alone": 58, "in_the_pure_crystal": 44}, "3 THz": {"by_the_defects": 24, "by_their_mass_alone": 28, "by_their_bonds_alone": 34, "in_the_pure_crystal": 70}, "4 THz": {"by_the_defects": 6.1, "by_their_mass_alone": 4.6, "by_their_bonds_alone": 2.6, "in_the_pure_crystal": 130}}}, "lowest_resonance": "none up to 4.3 THz, below which over 90% of the pure crystal's heat is carried", "the_guest's_neighbours": [{"to": "4 As", "distance_Å": 2.53, "stretching_constant_eV_per_Å2": 5.2}], "Ga's_neighbours_in_the_pure_crystal": [{"to": "4 As", "distance_Å": 2.46, "stretching_constant_eV_per_Å2": 5.9}], "principal_stiffnesses_against_moving_that_atom_alone_eV_per_Å2": {"Mg": [7.2, 7.2, 7.2], "Ga in the pure crystal": [9.3, 9.3, 9.3]}}}, "agreement": "At 300 K, 1e20 of these defects per cm³ lower the mean conductivity by 25% in r²SCAN, 26% in HSE06 and 27% in PBEsol. So the methods roughly agree on the added resistivity, whose largest value is 1.30 times the smallest. Beside that of the Ga that it replaces, the guest's mean stiffness is 20% lower in r²SCAN, 24% lower in HSE06 and 23% lower in PBEsol. In every method the change of the bonds alone scatters more than that of mass. None of them has a resonance in the range that was searched.", "structure": {"host": {"cell_in_Å": {"r²SCAN": {"a": 5.672}, "HSE06": {"a": 5.667}, "PBEsol": {"a": 5.683}}, "sites_in_r²SCAN": [["Ga", "4a", 0.0, 0.0, 0.0], ["As", "4c", 0.25, 0.25, 0.25]], "starting_structure": "a measured one from the Crystallography Open Database"}, "the_guest's_place_in_r²SCAN_as_fractions_of_the_cell": [0.0, 0.0, 0.0], "nearby_atoms_in_r²SCAN_in_Å_from_the_guest_with_x_along_a_and_y_in_the_plane_of_a_and_b": [["Mg", 0.0, 0.0, 0.0], ["As", 1.46, 1.46, 1.47], ["As", -1.47, -1.47, 1.47], ["As", -1.47, 1.46, -1.46], ["As", 1.46, -1.47, -1.46], ["Ga", 2.84, 2.84, 0.04], ["Ga", -2.85, -2.85, 0.03], ["Ga", -2.85, 0.03, -2.84], ["Ga", -0.04, 2.84, -2.84], ["Ga", 2.84, 0.03, 2.85], ["Ga", -0.03, -2.85, 2.85], ["Ga", 2.84, -2.85, -0.03], ["Ga", 0.03, -2.85, -2.84], ["Ga", 2.84, -0.04, -2.84], ["Ga", -2.85, 2.84, -0.03], ["Ga", -2.85, -0.03, 2.85], ["Ga", 0.03, 2.84, 2.85]]}, "notes": {"on all the methods": ["These values are for this defect alone, spread at random, with no clusters or precipitates. The higher concentrations may be far more than the crystal can dissolve.", "A charged defect comes with free carriers or with other defects that balance its charge, and their own scattering is left out, as is any heat that carriers conduct. For a shallow dopant, the free carriers can scatter more than the dopant does.", "The charge's pull on the ions is included only within the supercell. In 16 tests in r²SCAN, carrying it on to 11 Å by Coulomb's law typically raised the added resistivity by about 10% (from −4 to +21%), so it's probably a little low here, unless other charges screen that pull. The rates at the lowest frequencies typically rose by half, and at most nearly threefold, while some others fell. In 56 more tests it moved the lowest resonance by over 10% in about a tenth, and at most by a factor of two.", "Spin–orbit coupling is left out.", "In r²SCAN, the added resistivity at 1e20 per cm³ changes by 0.91% without the finest mesh of wavevectors, by relaxation times, and by 13% if the second neighbours' own force constants come from the strain alone.", "The pure crystal's own force constants and scattering rates were calculated once beforehand, in 113 core-hours, which the runs below leave out.", "VASP prints its BRMIX warning once in a charged cell's first, rough run, since that starts from neutral atoms' density. That one is harmless."]}, "run_times": ["r²SCAN relaxation in VASP, 2 runs (64 to 216 atoms): 293 to 418 s each on 32 vCPUs (AMD EPYC).", "r²SCAN relaxation in VASP (64 atoms): 73 s on 16 vCPUs (AMD EPYC).", "r²SCAN force constants in VASP (64 atoms): 706 s on 16 vCPUs (AMD EPYC).", "the change in the force constants, and the supercell's stability, 4 runs: 2 to 3 s each on 4 vCPUs (AMD EPYC, Intel Xeon).", "r²SCAN force constants in VASP, 2 runs (216 atoms): 1,217 to 1,334 s each on 32 vCPUs (AMD EPYC).", "the T-matrix, and the Boltzmann equation in phono3py, 3 runs: 311 to 418 s each on 16 vCPUs (AMD EPYC, Intel Xeon).", "the scattering's phase shifts, for any resonances, 3 runs: 80 to 113 s each on 16 vCPUs (Intel Xeon).", "HSE06 relaxation in VASP (64 atoms): 307 s on 16 vCPUs (AMD EPYC).", "HSE06 force constants in VASP (64 atoms): 1,541 s on 16 vCPUs (AMD EPYC).", "PBEsol relaxation in VASP (64 atoms): 45 s on 16 vCPUs (AMD EPYC).", "PBEsol force constants in VASP (64 atoms): 194 s on 16 vCPUs (AMD EPYC)."]}